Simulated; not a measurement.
{"formula": "TlInCl2", "space_group": "Amm2", "property": "effective masses", "method": {"name": "r²SCAN+rVV10 without spin–orbit coupling or phonons, as the bare bands' conductivity masses, averaged over each edge's carriers at 300 K", "program": "The DFT code and BoltzTraP2 26.3.1", "known_error": "Without spin–orbit coupling, masses in compounds of Tl, Pb, Bi, Po or At can be far off, and in our tests on two lead chalcogenides were about four times the measured ones or more."}, "notes": ["A carrier's mass is the harmonic mean over directions.", "The distance to the next band is the least at one k-point, among the states within 0.1 eV of the edge.", "Spin–orbit coupling on its heavy atoms can change the masses markedly.", "Coordinates of k are in the reciprocal axes of the conventional cell.", "The remaining notes are on the crystal's structure and ground state.", "Without spin–orbit coupling, the gap in r²SCAN+rVV10 of a halide of Tl or Pb is typically about 10% too narrow.", "With spin–orbit coupling a gap in r²SCAN+rVV10 is usually too narrow, so it needn't be nearer the real one than the gap without."], "caution": "Some of these results are doubtful; see the notes after them.", "structure": {"cell": {"a": 4.532, "b": 4.193, "c": 12.15}, "sites": [["Tl", "2a", 0, 0, 0], ["In", "2b", 0.5, 0, 0.2162], ["Cl", "2a", 0, 0, 0.7468], ["Cl", "2b", 0.5, 0, 0.4385]], "relaxed_in": "r²SCAN+rVV10", "starting_structure": "a calculated one from the Alexandria database"}, "values": {"electron_mass_mₑ": 0.37, "electron_masses_by_direction_mₑ": {"along b": 0.34, "along a": 0.35, "along c": 0.43}, "electron_density_of_states_mass_mₑ": 0.71, "effective_density_of_conduction_states_at_300_K_per_cm3": 1.5e+19, "conduction_bottom_at": "near k = (0, 0.44, 0)", "distance_to_the_next_conduction_band_eV": 0.96, "hole_mass_mₑ": 0.45, "hole_masses_by_direction_mₑ": {"along a": 0.25, "along b": 0.41, "along c": 3.2}, "hole_density_of_states_mass_mₑ": 0.95, "effective_density_of_valence_states_at_300_K_per_cm3": 2.3e+19, "valence_top_at": "near k = (0, 0.52, 0.02)", "distance_to_the_next_valence_band_eV": 1.73}, "ground_state": {"method": "r²SCAN+rVV10", "program": "dft", "energy_above_hull_meV_per_atom": 27, "magnetic_order": "none"}, "notes_on_the_results": {"notes": ["HSE06 puts the conduction bottom near k = (0.37, 0, 1), so the electrons' masses may differ from these."]}, "run_times": {"this_property": ["r²SCAN+rVV10 single point with band energies, 7 runs (4 atoms, 72 k-points): from 6 s (bands at 45 k-points) to 24 s (bands at 320 k-points) on 4 vCPUs, summing to 1.7 min.", "BoltzTraP2, band interpolation and Boltzmann transport (4 atoms, 2 bands, 543 irreducible k-points): 26 s on 4 vCPUs (Intel Xeon).", "Together these used 8.7 vCPU-minutes."]}}